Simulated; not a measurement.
{"formula": "PbHgIn2I4", "space_group": "C2/m", "property": "relaxed structure and formation energy", "method": {"name": "r²SCAN+rVV10", "program": "dft"}, "notes": ["A learned potential took the relaxation's first steps, and DFT finished it. No distortion of lower symmetry was looked for, except any that an order of spins or orbitals brings, so the crystal may be unstable against one.", "The values with spin–orbit coupling rest on a further run, with no atom moved. All the others leave it out. In our tests on four compounds of Pb, formation energies lay 0.12 eV per atom below measured enthalpies on average without the coupling, and 0.03 below with it.", "The hull is built from a list of measured and predicted phases of these elements, in the same method. Most of those were relaxed by a learned potential and then loosely by DFT, which in a few left the potential's cell as it was.", "Without spin–orbit coupling, which lowers free atoms of Tl, Pb, Bi and Po, the cohesive energy is too high.", "A label such as I1 counts that element's sites, in the structure's order.", "Our list of phases has no other structure of this formula, so none was compared.", "With spin–orbit coupling a gap in r²SCAN+rVV10 is usually too narrow, so it needn't be nearer the real one than the gap without."], "caution": "Some of these results are doubtful; see the notes after them.", "values": {"formation_energy_eV_per_atom": -0.51, "energy_above_hull_meV_per_atom": 26, "cohesive_energy_eV_per_atom": 2.38, "band_gap_eV": 1.25, "gap_is_direct": false, "least_direct_gap_eV": 1.56, "density_g_per_cm3": 6.38, "volume_Å3_per_atom": 37.25, "magnetic_order": "none", "formation_energy_with_spin_orbit_eV_per_atom": -0.463, "band_gap_with_spin_orbit_eV": 1.13, "least_direct_gap_with_spin_orbit_eV": 1.38, "dimensions_of_bonding": 3, "is_polar": false, "nearest_neighbours_Å": {"Pb–I": 3.2, "Hg–In": 3.23}, "neighbours": {"Pb": "6 I (4 at 3.20 and 2 at 3.21 Å) [PbI₆ octahedron, angles 86 to 94°]", "Hg": "4 In at 3.23 Å [square, angles 87 to 93°]", "In": "2 Hg at 3.23 Å and 5 I (2 at 3.31, 1 at 3.48 and 2 at 3.56 Å) [1 more I at 4.16 Å]", "I1": "1 Pb at 3.21 Å and 3 In (2 at 3.31 and 1 at 3.48 Å)", "I2": "2 Pb at 3.20 Å (94° apart) and 2 In at 3.56 Å"}, "lowest_mixture_of_other_formulas": [{"formula": "InI", "space_group": "Cmcm", "share_of_atoms": 0.5, "formation_energy_eV_per_atom": -0.522, "structure_is_from": "the Materials Project"}, {"formula": "PbI2", "space_group": "P6_3mc", "share_of_atoms": 0.375, "formation_energy_eV_per_atom": -0.732, "structure_is_from": "the Materials Project"}, {"formula": "Hg", "share_of_atoms": 0.125}], "energy_above_that_mixture_meV_per_atom": 26}, "structure": {"cell": {"a": 13.565, "b": 4.694, "c": 10.065, "beta": 111.55}, "sites": [["Pb", "2a", 0, 0, 0], ["Hg", "2d", 0, 0.5, 0.5], ["In", "4i", 0.1606, 0, 0.668], ["I", "4i", 0.1652, 0, 0.3247], ["I", "4i", 0.3753, 0, 0.0877]], "relaxed_in": "r²SCAN+rVV10", "before_relaxation": {"source": "a calculated one from the Alexandria database", "space_group": "C2/m", "cell": {"a": 14.772, "b": 4.746, "c": 10.179, "beta": 113.58}, "sites": [["Pb", "2a", 0, 0, 0], ["Hg", "2d", 0, 0.5, 0.5], ["In", "4i", 0.1892, 0, 0.698], ["I", "4i", 0.1601, 0, 0.3276], ["I", "4i", 0.3732, 0, 0.0665]]}}, "notes_on_the_results": {"notes": ["Through its 6 I, Pb shares edges with 2 Pb and 2 In, and corners with 10 In. Through its 5 I, In shares edges with 1 Pb and 4 In, and corners with 5 Pb. That count leaves out Hg.", "The formation energy is relative to fcc Pb, solid Hg, fcc In and solid I₂.", "No moments survive from a start with parallel spins.", "The band gap is indirect, from a point near k = (0.11, 0, 0.06) to the zone-boundary point k = (0.5, 0.5, −0.5). The least direct gap lies at the zone-boundary point k = (0.5, 0.5, −0.5). Here k is in the reciprocal axes of the conventional cell.", "Spin–orbit coupling narrows the gap in r²SCAN+rVV10 little, if at all. In our tests on such compounds of Pb, Bi or Po, that gap was typically 20 to 30% narrower than HSE06's, which may itself be too wide."], "on_the_method": {"known_error": "On compounds with a large volume per atom in our tests, it missed measured formation enthalpies by 0.06 eV per atom and volumes by 1.7% on average. Its competing phases and elements may have used any of our builds. Put on one zero, their energies agreed within 0.13 meV per atom in nine of ten, but about one magnetic run in fifty ended in another state."}}, "run_times": {"relaxation_and_ground_state": ["The learned potential PET-MAD, first guess at the structure, which DFT may not use (8 atoms): 11 s on 4 vCPUs (AMD EPYC).", "r²SCAN+rVV10 single point, 2 runs (8 atoms): 9 s (25 k-points) and 20 s (36 k-points, spin-polarised) on 4 vCPUs (Intel Xeon).", "r²SCAN+rVV10 relaxation, 2 runs (8 atoms): 9 s (144 k-points, 5 steps) and 23 s (36 k-points, 9 steps) on 16 vCPUs.", "r²SCAN+rVV10 relaxation (8 atoms, 30 k-points, 5 steps): 29 s on 4 vCPUs (Intel Xeon).", "r²SCAN+rVV10 single point with band energies, 2 runs (8 atoms, 30 k-points): 11 s (bands at 57 k-points) and 16 s (bands at 81 k-points) on 16 vCPUs (Intel Xeon).", "r²SCAN+rVV10 single point with band energies (8 atoms, 30 k-points, bands at 10 k-points): 13 s on 4 vCPUs (Intel Xeon).", "r²SCAN+rVV10+SOC single point with band energies, 2 runs (8 atoms, 25 k-points): 10 s (bands at 11 k-points) and 15 s (with a search for the band edges over many further k-points) on 16 vCPUs (Intel Xeon).", "Together these used 28 vCPU-minutes."]}}